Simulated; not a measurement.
{"formula": "EuNiSi2", "space_group": "Cmcm", "property": "relaxed structure and formation energy", "method": {"name": "r²SCAN", "program": "dft", "known_error": "On alloys and other crystals with few anions or none in our tests, it missed measured formation enthalpies by 0.05 eV per atom and volumes by 1.5% on average. Its competing phases and elements may have used one too. Put on one zero, their energies agreed within 0.13 meV per atom in nine of ten, but about one magnetic run in fifty ended in another state."}, "notes": ["A learned potential took the relaxation's first steps, and DFT finished it. No distortion of lower symmetry was looked for, except any that an order of spins or orbitals brings, so the crystal may be unstable against one.", "The hull is built from a list of measured and predicted phases of these elements, in the same method. Most of those were relaxed by a learned potential and then loosely by DFT, which in a few left the potential's cell as it was.", "In our tests the cohesive energies of 22 transition metals missed by 0.4 eV per atom on average, and a compound carries its elements' errors in proportion.", "The states at the Fermi level are averaged over about 0.1 eV.", "A label such as Si1 counts that element's sites, in the structure's order.", "Our list of phases has no other structure of this formula, so none was compared.", "r²SCAN puts Eu's filled 4f levels too high, which narrows the gap of a compound of divalent Eu or closes it, and its volume can be 5% too small. It also binds trivalent Eu too weakly, by about 0.6 eV for each Eu atom beyond its usual error, in our test against measurement.", "r²SCAN can choose the wrong magnetic order in a metal."], "values": {"formation_energy_eV_per_atom": -0.699, "energy_above_hull_meV_per_atom": 0, "cohesive_energy_eV_per_atom": 4.74, "band_gap_eV": 0.0, "states_at_fermi_level_per_eV_per_atom": 0.58, "unenhanced_sommerfeld_coefficient_mJ_per_K2_per_mol_of_atoms": 1.36, "density_g_per_cm3": 6.47, "volume_Å3_per_atom": 17.13, "magnetic_order": "antiferromagnetic", "kind_of_order_is_decided_in_this_method": true, "net_moment_μB_per_formula_unit": 0.0, "dimensions_of_bonding": 3, "is_polar": false, "nearest_neighbours_Å": {"Ni–Si": 2.3, "Eu–Si": 3.08}, "neighbours": {"Eu": "10 Si (6 at 3.08, 2 at 3.14 and 2 at 3.21 Å) and 4 Ni at 3.13 Å", "Ni": "5 Si (1 at 2.30, 2 at 2.31 and 2 at 2.36 Å) and 4 Eu at 3.13 Å", "Si1": "1 Ni at 2.30 Å, 2 Si at 2.43 Å and 6 Eu (4 at 3.08 and 2 at 3.21 Å)", "Si2": "4 Ni (2 at 2.31 and 2 at 2.36 Å), 4 Si at 2.89 Å and 4 Eu (2 at 3.08 and 2 at 3.14 Å)"}, "shortest_distances_of_other_pairs_Å": {"Ni–Ni": 3.67}, "lowest_mixture_of_other_formulas": [{"formula": "Eu2Ni3Si5", "space_group": "Ibam", "share_of_atoms": 0.625, "formation_energy_eV_per_atom": -0.669, "structure_is_by_analogy": true}, {"formula": "Eu2NiSi3", "space_group": "P6/mmm", "share_of_atoms": 0.375, "formation_energy_eV_per_atom": -0.686, "structure_is_by_analogy": true}], "energy_above_that_mixture_meV_per_atom": -24}, "structure": {"cell": {"a": 4.15, "b": 16.455, "c": 4.015}, "sites": [["Eu", "4c", 0, 0.1074, 0.25], ["Ni", "4c", 0, 0.319, 0.25], ["Si", "4c", 0, 0.4585, 0.25], ["Si", "4c", 0, 0.7504, 0.25]], "relaxed_in": "r²SCAN", "before_relaxation": {"source": "a calculated one from the Materials Project", "space_group": "Cmcm", "cell": {"a": 4.168, "b": 16.512, "c": 4.014}, "sites": [["Eu", "4c", 0, 0.1074, 0.25], ["Ni", "4c", 0, 0.3192, 0.25], ["Si", "4c", 0, 0.4585, 0.25], ["Si", "4c", 0, 0.7501, 0.25]]}}, "notes_on_the_results": {"notes": ["The formation energy is relative to distorted bcc Eu (antiferromagnetic in r²SCAN), ferromagnetic fcc Ni and diamond Si.", "The relaxed crystal is itself among the listed phases, one from the Materials Project, and the Materials Project or the COD lists a sample in its space group."]}, "run_times": {"relaxation_and_ground_state": ["r²SCAN single point, 4 runs (8 atoms, spin-polarised): from 9 s (64 k-points) to 29 s (320 k-points, light settings) on 4 vCPUs (AMD EPYC), summing to 77 s.", "r²SCAN single point, 9 runs (spin-polarised): from 9 s (16 atoms, 160 k-points, light settings) to 43 s (16 atoms, 360 k-points) on 16 vCPUs (AMD EPYC), summing to 2.7 min.", "r²SCAN relaxation, 2 runs (spin-polarised): 13 s (8 atoms, 270 k-points, 5 steps) and 59 s (16 atoms, 360 k-points, 4 steps) on 16 vCPUs (AMD EPYC).", "r²SCAN single point with band energies, 2 runs (16 atoms, 360 k-points, bands at 227 k-points, spin-polarised): 64 to 74 s each on 16 vCPUs (AMD EPYC).", "Together these used 1.7 vCPU-hours."]}}